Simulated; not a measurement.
{"formula": "La2Ru2Zn15", "space_group": "R-3m", "property": "orbital make-up of the electronic states", "method": {"name": "r²SCAN, with Löwdin's projections of the states", "program": "our DFT code", "known_error": "In our tests on 61 crystals, our DFT code and VASP agreed within 0.05 eV on a centre and 1 point on a share nine times in ten, but another choice of orbitals often changes a share by 10 to 60% of itself, and typically moves a centre by 0.1 eV, or by 0.3 for an early metal's d and 0.7 for a metal's p."}, "notes": ["Our DFT code projects the states on free atoms' orbitals, made orthogonal by Löwdin's method, and our own script averages over energy, so counts and shares are approximate.", "A shell's centre is the mean energy of the middle 80% of its filled states, over all its element's atoms, and its marks are the means around their 10% and 90% points. Its count includes its share of the bonds, so a formally empty shell has one too.", "In our tests against measurement (in arXiv:1505.05245 and arXiv:2007.11150), r²SCAN put the d states of Zn and Cd 1.6 to 3.2 eV too high.", "Energies are from the Fermi level, and states are counted down to −12 eV, or −17 for La 5d and Zn 3d. A shell may have gaps between its marks, so its centre is a mean and needn't be a level. Weight in a distant band can pull a mark far out, and the centre too.", "Densities of states are of both spins, and are converged to about 5%, except beside narrow peaks and in dips. Those at the Fermi level are averaged over about 0.1 eV, so beside a steep edge they take in its tail.", "The d shell of La is wide enough to take in part of the neighbours' states, so its weight in the filled states and at the Fermi level can be too high.", "The f shell of La is empty in the free atom, so its count is mixed in from other states, and its weight in the filled states and at the Fermi level depends much on the projection."], "caution": "Some of these results are doubtful; see the notes after them.", "values": {"filled_shells": {"La 5d": {"electrons_per_atom": 3.1, "centre_eV": -2.05, "lower_mark_eV": -6.5, "upper_mark_eV": -0.4}, "La 4f": {"electrons_per_atom": 0.2, "centre_eV": -1.48, "lower_mark_eV": -5.6, "upper_mark_eV": -0.2}, "Ru 4d": {"electrons_per_atom": 7.8, "centre_eV": -2.01, "lower_mark_eV": -4.6, "upper_mark_eV": -0.4}, "Zn 3d": {"electrons_per_atom": 10.0, "centre_eV": -7.54, "lower_mark_eV": -8.2, "upper_mark_eV": -7.0}}, "states_at_the_fermi_level_per_eV_per_atom": 0.28, "mean_states_per_eV_per_atom_in_ranges_from_the_fermi_level": {"−1.5 to 0 eV": 0.52, "−0.3 to 0 eV": 0.43, "0 to 0.3 eV": 0.35, "0 to 1.5 eV": 0.35}, "shares_at_the_fermi_level_percent": {"Ru 4d": 31, "La 5d": 19, "La 4f": 2, "Zn 3d": 2, "the rest": 46}, "states_at_the_fermi_level_per_eV_per_atom_of_its_element": {"La 5d": 0.5, "La 4f": 0.065, "Ru 4d": 0.8, "Zn 3d": 0.007}}, "structure": {"cell": {"a": 9.026, "c": 12.97}, "sites": [["La", "6c", 0, 0, 0.3372], ["Ru", "6c", 0, 0, 0.0995], ["Zn", "9d", 0.5, 0, 0.5], ["Zn", "18f", 0.2812, 0, 0], ["Zn", "18h", 0.1641, 0.8359, 0.1802]], "relaxed_in": "r²SCAN", "starting_structure": "a calculated one from the Alexandria database"}, "ground_state": {"method": "r²SCAN", "program": "our DFT code", "energy_above_hull_meV_per_atom": 20, "magnetic_order": "none"}, "notes_on_the_results": {"notes": ["Within 1.5 eV of the Fermi level the density of states, per eV and atom and averaged over about 0.1 eV, is highest (0.72) at −0.45 eV. Within 1.5 eV of the Fermi level it is lowest (0.25) at +0.05 eV.", "The rest of the states lies in shells that aren't named, such as most elements' outer s, or in no orbital, as between the atoms. At the Fermi level it is so large that the named shells are a poor description. Most metals' empty p shells aren't projected on, so their neighbours' counts and shares take in part of that weight."]}, "run_times": {"this_property": ["Our DFT code, r²SCAN single point with density of states (19 atoms, 6×6×6 k-mesh, 10×10×10 k-mesh for the density of states): 47 s on 16 vCPUs (AMD EPYC)."]}}